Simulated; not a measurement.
{"material": "BePd on GaN(0001)", "family": "contacts to nitride semiconductors", "design": {"semiconductor": "GaN", "face": "(0001)", "contact": "BePd"}, "name": "BePd on GaN(0001)", "semiconductor": "GaN", "semiconductor_face": "(0001)", "contact": "BePd", "contact_structure": "relaxed from COD 9008808", "contact_space_group": "Pm-3m", "spin": "none, so any magnetic order is left out", "terminating_element": null, "segregated_element": null, "method": "Periodic cells of alternating semiconductor and contact, each with two interfaces and its own orientation of the contact, which takes the strain. The learned potential PET-MAD chose each cell's endings and arrangement. Our DFT code then relaxed all but the semiconductor's middle in r²SCAN (PAW, 480 eV). A barrier joins r²SCAN's Fermi level to the bulk's HSE06 band edges through the electrostatic potential in that middle, with spin–orbit coupling in the valence edge. It is the named face's, and the interface energy is the mean of that face's and the opposite one's. The interface energy is against the bulk semiconductor and the strained contact, whose strain energy is the learned potential's, at the chemical potentials given, which are in the middle of any range that is left free, and against the pure element for any added atoms. That with no reservoir has each cell at the potentials that favour it least, of those that the two crystals allow. A relaxation has settled once its forces are under 0.12 eV/Å and the next step promises under 0.03 eV, or once they are under 0.35 eV/Å and two steps have gained under 0.03 eV.", "check_against_measurements": {"summary": "This method failed its comparison with measurements on such contacts. Against published electron barriers of 13 contacts on GaN and AlN, it was 1.16 eV off (root mean square), though studies of n-type and p-type layers differ by more than that among themselves. Within one study, the difference between two contacts was 1.00 eV off, which is worse than the 0.42 eV of predicting none. AlGaN₂, BN, most compounds and interface energies are unchecked. That comparison came before the search was made to favour stoichiometric faces, and a rerun of most of its cases was still worse than predicting none. The calculated gaps of GaN and AlN are 3.15 and 5.61 eV, against a measured 3.43 (Liu et al., MRS Proceedings) and 6.02 (Physical Review B 82, 075208, 2010). So these values are this method's, and aren't known to be a real contact's.", "properties": {}}, "notes": ["on this polar face the barrier is rough, as the potential's slope in the semiconductor's middle is followed in a straight line to the face", "every interface is clean and at 0 K; the search lets the outer 3 to 4 Å of each crystal mix, which for a reactive metal can take up most or all of the contact, as that may be only 11 Å thick", "the search is short and can miss the lowest arrangement, and the barriers have no image lowering or band bending", "the k-mesh is shifted to leave out the zone's centre, so states at a band's very edge aren't sampled; a negative barrier means that the Fermi level lies in the band, and its size is rough", "VASP supplied the band edges' small steps from the k-mesh to the true extrema, and the spin–orbit shift", "in choosing the cells, any more or less N than a stoichiometric face has was priced at whichever end of the semiconductor's range of chemical potentials favours it least", "the search could add or remove outer atoms, so the element that meets the contact needn't be the one that usually ends this face"], "caution": "Some of these results are doubtful; see the notes after them.", "electron_barrier_eV": 0.55, "hole_barrier_eV": 2.6, "hse06_band_gap_eV": 3.15, "interface_energy_J_per_m2": 0.77, "interface_energy_with_no_reservoir_J_per_m2": 1.48, "values_are": "means over the cells", "cells_without_a_result": 0, "barrier_standard_error_eV": 0.33, "barrier_standard_error_is": "from these cells' scatter", "chemical_potentials_against_the_elements_eV": {"Ga": -0.65, "N": -0.65, "Be": -0.58, "Pd": -0.58}, "cells": [{"contact_face": "(110)", "contact_strains_percent": [0.2, -1.8], "area_angstrom2": 44.0, "formula": "Be28Ga45N47Pd25", "electron_barrier_eV": 1.37, "hole_barrier_eV": 1.78, "interface_energy_J_per_m2": 0.96, "rough_electron_barrier_at_the_opposite_face_eV": 1.67, "k_mesh": [6, 4, 1], "largest_force_eV_per_angstrom": 0.102, "relaxation_settled": true, "thickest_mixed_layer_angstrom": 2.6, "contact_atoms": 53, "contact_atoms_over_3.6_angstrom_from_the_semiconductors": 30, "structure_from_the_learned_potential": {"lattice_angstrom": [[0.0, 5.523, 0.0], [-7.971, -2.761, 0.0], [2.797, 2.409, 37.688]], "species": ["Be", "Pd", "Pd", "Be", "Be", "Be", "Pd", "Pd", "N", "N", "Pd", "Be", "Be", "Be", "Be", "N", "N", "N", "N", "N", "Ga", "Ga", "Ga", "Ga", "Ga", "N", "N", "N", "N", "N", "Ga", "Ga", "Ga", "Ga", "Ga", "N", "N", "N", "N", "N", "Ga", "Ga", "Ga", "Ga", "Ga", "N", "N", "N", "N", "N", "Ga", "Ga", "Ga", "Ga", "Ga", "N", "N", "N", "N", "N", "Ga", "Ga", "Ga", "Ga", "Ga", "N", "N", "N", "N", "N", "Ga", "Ga", "Ga", "Ga", "Ga", "N", "N", "N", "N", "N", "Ga", "Ga", "Ga", "Ga", "Ga", "N", "N", "N", "N", "N", "Ga", "Ga", "Ga", "Ga", "Ga", "N", "N", "N", "N", "Be", "N", "Ga", "Ga", "Ga", "Ga", "Ga", "Pd", "Pd", "Be", "Be", "Pd", "Pd", "Be", "Pd", "Pd", "Pd", "Pd", "Be", "Be", "Be", "Be", "Pd", "Be", "Pd", "Be", "Pd", "Be", "Pd", "Be", "Pd", "Be", "Pd", "Be", "Pd", "Be", "Pd", "Be", "Pd", "Be", "Pd", "Be", "Pd", "Be", "Pd", "Be"], "cartesian_positions_angstrom": [[-1.594, 3.681, -14.48], [-7.629, -0.447, -14.564], [-3.531, 2.312, -14.565], [-1.592, 0.873, -14.384], [-5.59, 0.924, -14.417], [-5.569, -1.839, -14.417], [-3.512, -0.458, -14.526], [-7.645, 2.303, -14.531], [-6.192, -1.851, -12.924], [-4.961, 0.911, -12.926], [-1.595, 2.337, -12.655], [-5.126, 2.504, -12.268], [-6.024, -0.257, -12.267], [-7.628, -2.269, -12.247], [-3.525, 0.496, -12.246], [-3.202, 0.025, -10.746], [-7.951, -2.736, -10.746], [-4.779, 2.74, -10.682], [-6.374, -0.02, -10.682], [-1.59, 2.757, -10.6], [-1.59, 4.63, -10.157], [-6.386, 1.813, -10.038], [-4.765, -0.949, -10.038], [-3.189, 1.862, -10.011], [-7.962, -0.901, -10.011], [-1.592, 4.616, -8.153], [-6.384, 1.836, -8.094], [-4.77, -0.925, -8.094], [-3.193, 1.839, -8.072], [-7.962, -0.923, -8.072], [-1.592, 2.78, -7.479], [-3.172, -0.005, -7.464], [-0.011, 5.517, -7.464], [-6.366, -0.004, -7.453], [-4.788, 2.758, -7.453], [-6.372, -0.001, -5.503], [-3.184, -0.003, -5.509], [-4.785, 2.761, -5.502], [-0.002, -0.003, -5.509], [-1.593, 2.767, -5.516], [-0.001, 1.842, -4.875], [-4.778, -0.92, -4.869], [-6.378, 1.841, -4.869], [-1.593, 4.601, -4.868], [-3.184, 1.842, -4.875], [0.0, 1.841, -2.917], [-4.783, -0.92, -2.917], [-6.377, 1.841, -2.917], [-1.594, 4.602, -2.917], [-3.188, 1.841, -2.917], [-6.377, 0.0, -2.277], [-3.188, 0.0, -2.277], [-4.783, 2.761, -2.277], [0.0, 0.0, -2.277], [-1.594, 2.761, -2.277], [-6.377, 0.0, -0.32], [-3.188, 0.0, -0.32], [-4.783, 2.761, -0.32], [0.0, 0.0, -0.32], [-1.594, 2.761, -0.32], [0.0, 1.841, 0.32], [-4.783, -0.92, 0.32], [-6.377, 1.841, 0.32], [-1.594, 4.602, 0.32], [-3.188, 1.841, 0.32], [0.0, 1.841, 2.277], [-4.783, -0.92, 2.277], [-6.377, 1.841, 2.277], [-1.594, 4.602, 2.277], [-3.188, 1.841, 2.277], [-6.377, 0.0, 2.917], [-3.188, 0.0, 2.917], [-4.783, 2.761, 2.917], [0.0, 0.0, 2.917], [-1.594, 2.761, 2.917], [-6.38, 0.001, 4.877], [-3.187, 0.001, 4.876], [-4.784, 2.755, 4.874], [-0.001, -0.002, 4.877], [-1.596, 2.759, 4.877], [-0.002, 1.838, 5.506], [-4.784, -0.924, 5.491], [-6.378, 1.843, 5.509], [-1.594, 4.599, 5.506], [-3.189, 1.842, 5.509], [-4.785, -0.925, 7.439], [-1.597, 4.593, 7.468], [-0.002, 1.832, 7.468], [-6.38, 1.845, 7.477], [-3.191, 1.844, 7.477], [-6.376, -0.004, 8.073], [-3.194, -0.004, 8.074], [-4.785, 2.769, 8.098], [-0.014, -0.006, 8.106], [-1.586, 2.756, 8.107], [-6.261, -0.053, 10.031], [-3.312, -0.054, 10.032], [-0.041, 5.486, 10.078], [-1.563, 2.725, 10.079], [-4.786, -0.903, 10.223], [-4.787, 2.882, 10.101], [-6.366, 1.804, 10.658], [-3.209, 1.804, 10.66], [-7.882, -0.936, 10.708], [-1.692, 4.585, 10.711], [-4.794, 3.291, 12.755], [-2.724, -0.824, 13.12], [-6.863, -0.824, 13.122], [-0.814, 3.315, 13.218], [-0.804, 0.56, 13.22], [-6.823, 1.91, 13.184], [-2.769, 1.909, 13.188], [-4.794, 0.6, 13.244], [-4.788, -0.821, 15.164], [-0.784, 4.704, 15.228], [-0.826, 1.943, 15.232], [-4.785, 1.945, 15.254], [-6.776, 0.542, 15.132], [-2.78, 3.343, 15.145], [-6.8, -2.181, 15.138], [-2.802, 0.54, 15.139], [-2.791, 1.939, 17.208], [-0.803, 0.56, 17.217], [-6.777, 1.939, 17.194], [-4.786, 0.543, 17.178], [-2.798, -0.823, 17.18], [-0.8, 3.318, 17.22], [-6.775, -0.824, 17.178], [-4.785, 3.334, 17.203], [-4.772, 1.937, 19.189], [-2.791, 0.558, 19.21], [-0.813, 4.7, 19.192], [-6.777, 0.548, 19.167], [-4.772, -0.824, 19.203], [-2.792, 3.318, 19.211], [-0.804, 1.936, 19.216], [-6.775, -2.2, 19.18], [-6.772, 1.917, 21.118], [-4.764, 0.561, 21.207], [-2.786, -0.827, 21.227], [-0.811, 3.321, 21.212], [-6.77, -0.818, 21.17], [-4.787, 3.307, 21.229], [-2.789, 1.935, 21.231], [-0.789, 0.548, 21.238]]}, "structure_relaxed_in_r2scan": {"lattice_angstrom": [[0.0, 5.523, 0.0], [-7.971, -2.761, 0.0], [2.79, 2.395, 37.68]], "species": ["Be", "Pd", "Pd", "Be", "Be", "Be", "Pd", "Pd", "N", "N", "Pd", "Be", "Be", "Be", "Be", "N", "N", "N", "N", "N", "Ga", "Ga", "Ga", "Ga", "Ga", "N", "N", "N", "N", "N", "Ga", "Ga", "Ga", "Ga", "Ga", "N", "N", "N", "N", "N", "Ga", "Ga", "Ga", "Ga", "Ga", "N", "N", "N", "N", "N", "Ga", "Ga", "Ga", "Ga", "Ga", "N", "N", "N", "N", "N", "Ga", "Ga", "Ga", "Ga", "Ga", "N", "N", "N", "N", "N", "Ga", "Ga", "Ga", "Ga", "Ga", "N", "N", "N", "N", "N", "Ga", "Ga", "Ga", "Ga", "Ga", "N", "N", "N", "N", "N", "Ga", "Ga", "Ga", "Ga", "Ga", "N", "N", "N", "N", "Be", "N", "Ga", "Ga", "Ga", "Ga", "Ga", "Pd", "Pd", "Be", "Be", "Pd", "Pd", "Be", "Pd", "Pd", "Pd", "Pd", "Be", "Be", "Be", "Be", "Pd", "Be", "Pd", "Be", "Pd", "Be", "Pd", "Be", "Pd", "Be", "Pd", "Be", "Pd", "Be", "Pd", "Be", "Pd", "Be", "Pd", "Be", "Pd", "Be", "Pd", "Be"], "cartesian_positions_angstrom": [[-1.596, 3.751, -14.459], [-7.62, -0.446, -14.561], [-3.542, 2.301, -14.564], [-1.593, 0.831, -14.333], [-5.626, 0.94, -14.393], [-5.537, -1.824, -14.398], [-3.541, -0.449, -14.547], [-7.62, 2.322, -14.55], [-6.213, -1.849, -12.929], [-4.944, 0.914, -12.927], [-1.604, 2.357, -12.672], [-5.135, 2.501, -12.262], [-6.02, -0.261, -12.261], [-7.633, -2.275, -12.238], [-3.52, 0.486, -12.24], [-3.207, 0.021, -10.739], [-7.947, -2.74, -10.739], [-4.783, 2.74, -10.682], [-6.372, -0.022, -10.682], [-1.591, 2.749, -10.6], [-1.592, 4.624, -10.165], [-6.386, 1.811, -10.035], [-4.769, -0.95, -10.035], [-3.189, 1.861, -10.015], [-7.965, -0.9, -10.014], [-1.592, 4.614, -8.152], [-6.384, 1.834, -8.089], [-4.772, -0.927, -8.089], [-3.195, 1.838, -8.07], [-7.961, -0.924, -8.069], [-1.592, 2.779, -7.481], [-3.172, -0.007, -7.465], [-0.012, 5.516, -7.465], [-6.367, -0.006, -7.45], [-4.788, 2.755, -7.451], [-6.373, -0.001, -5.499], [-3.184, -0.003, -5.507], [-4.785, 2.76, -5.5], [-0.002, -0.003, -5.507], [-1.593, 2.766, -5.515], [-0.002, 1.84, -4.877], [-4.779, -0.921, -4.87], [-6.379, 1.84, -4.87], [-1.593, 4.6, -4.87], [-3.185, 1.84, -4.877], [0.0, 1.841, -2.917], [-4.783, -0.92, -2.917], [-6.377, 1.841, -2.917], [-1.594, 4.602, -2.917], [-3.188, 1.841, -2.917], [-6.377, 0.0, -2.277], [-3.188, 0.0, -2.277], [-4.783, 2.761, -2.277], [0.0, 0.0, -2.277], [-1.594, 2.761, -2.277], [-6.377, 0.0, -0.32], [-3.188, 0.0, -0.32], [-4.783, 2.761, -0.32], [0.0, 0.0, -0.32], [-1.594, 2.761, -0.32], [0.0, 1.841, 0.32], [-4.783, -0.92, 0.32], [-6.377, 1.841, 0.32], [-1.594, 4.602, 0.32], [-3.188, 1.841, 0.32], [0.0, 1.841, 2.277], [-4.783, -0.92, 2.277], [-6.377, 1.841, 2.277], [-1.594, 4.602, 2.277], [-3.188, 1.841, 2.277], [-6.377, 0.0, 2.917], [-3.188, 0.0, 2.917], [-4.783, 2.761, 2.917], [0.0, 0.0, 2.917], [-1.594, 2.761, 2.917], [-6.381, 0.0, 4.87], [-3.186, 0.0, 4.87], [-4.783, 2.755, 4.867], [-0.001, -0.003, 4.871], [-1.595, 2.758, 4.871], [-0.002, 1.836, 5.508], [-4.784, -0.925, 5.491], [-6.379, 1.842, 5.511], [-1.594, 4.597, 5.508], [-3.188, 1.842, 5.511], [-4.784, -0.93, 7.429], [-1.595, 4.592, 7.46], [-0.002, 1.83, 7.46], [-6.382, 1.845, 7.469], [-3.187, 1.845, 7.469], [-6.376, -0.006, 8.077], [-3.192, -0.006, 8.077], [-4.784, 2.764, 8.104], [-0.015, -0.006, 8.119], [-1.583, 2.755, 8.119], [-6.25, -0.048, 10.018], [-3.318, -0.049, 10.019], [-0.044, 5.49, 10.082], [-1.555, 2.728, 10.081], [-4.785, -0.899, 10.199], [-4.784, 2.88, 10.09], [-6.364, 1.805, 10.675], [-3.204, 1.803, 10.678], [-7.862, -0.932, 10.727], [-1.708, 4.59, 10.726], [-4.793, 3.309, 12.789], [-2.72, -0.824, 13.16], [-6.863, -0.825, 13.158], [-0.811, 3.312, 13.201], [-0.809, 0.563, 13.2], [-6.81, 1.91, 13.215], [-2.777, 1.91, 13.217], [-4.792, 0.595, 13.243], [-4.792, -0.82, 15.179], [-0.783, 4.704, 15.235], [-0.824, 1.946, 15.237], [-4.786, 1.945, 15.274], [-6.778, 0.546, 15.144], [-2.774, 3.335, 15.162], [-6.802, -2.192, 15.147], [-2.804, 0.544, 15.148], [-2.787, 1.939, 17.212], [-0.798, 0.564, 17.209], [-6.783, 1.938, 17.198], [-4.784, 0.549, 17.192], [-2.796, -0.822, 17.174], [-0.798, 3.317, 17.217], [-6.774, -0.823, 17.179], [-4.786, 3.335, 17.206], [-4.782, 1.943, 19.188], [-2.79, 0.562, 19.214], [-0.813, 4.705, 19.187], [-6.778, 0.558, 19.174], [-4.774, -0.823, 19.195], [-2.795, 3.318, 19.21], [-0.8, 1.936, 19.207], [-6.776, -2.206, 19.194], [-6.779, 1.917, 21.142], [-4.765, 0.568, 21.183], [-2.786, -0.823, 21.207], [-0.816, 3.323, 21.181], [-6.77, -0.809, 21.169], [-4.79, 3.306, 21.245], [-2.797, 1.939, 21.204], [-0.792, 0.544, 21.25]]}}, {"contact_face": "(100)", "contact_strains_percent": [-1.8, -5.5], "area_angstrom2": 44.0, "formula": "Be27Ga43N45Pd24", "electron_barrier_eV": 0.55, "hole_barrier_eV": 2.6, "interface_energy_J_per_m2": 0.6, "rough_electron_barrier_at_the_opposite_face_eV": 2.91, "k_mesh": [6, 4, 1], "largest_force_eV_per_angstrom": 0.098, "relaxation_settled": true, "thickest_mixed_layer_angstrom": 0.8, "contact_atoms": 51, "contact_atoms_over_3.6_angstrom_from_the_semiconductors": 30, "structure_from_the_learned_potential": {"lattice_angstrom": [[0.0, 5.523, 0.0], [-7.971, -2.761, 0.0], [-3.456, 0.218, 35.767]], "species": ["Be", "Be", "Be", "Be", "Be", "Be", "Pd", "Pd", "Pd", "Pd", "Pd", "Pd", "Be", "Be", "Be", "Be", "Be", "N", "N", "N", "N", "N", "Ga", "Ga", "Ga", "Ga", "Be", "N", "N", "N", "N", "N", "Ga", "Ga", "Ga", "Ga", "Ga", "N", "N", "N", "N", "N", "Ga", "Ga", "Ga", "Ga", "Ga", "N", "N", "N", "N", "N", "Ga", "Ga", "Ga", "Ga", "Ga", "N", "N", "N", "N", "N", "Ga", "Ga", "Ga", "Ga", "Ga", "N", "N", "N", "N", "N", "Ga", "Ga", "Ga", "Ga", "Ga", "N", "N", "N", "N", "N", "Ga", "Ga", "Ga", "Ga", "Ga", "N", "N", "Ga", "N", "N", "Ga", "N", "Ga", "Ga", "Ga", "Ga", "N", "N", "N", "Be", "N", "N", "Ga", "Ga", "Ga", "Be", "Be", "Pd", "Pd", "Pd", "Pd", "Pd", "Pd", "Be", "Be", "Be", "Be", "Be", "Be", "Pd", "Pd", "Pd", "Pd", "Pd", "Pd", "Be", "Be", "Be", "Be", "Be", "Be", "Pd", "Pd", "Pd", "Pd", "Pd", "Pd"], "cartesian_positions_angstrom": [[-1.614, 2.736, -15.268], [-4.279, 2.746, -15.259], [-6.922, -0.012, -15.256], [-1.613, 0.014, -15.212], [-4.284, 0.019, -15.21], [-6.913, 2.778, -15.214], [-5.604, 1.39, -13.819], [-5.59, -1.373, -13.818], [-2.943, 4.113, -13.808], [-0.281, 4.115, -13.806], [-2.944, 1.4, -13.771], [-0.279, 1.4, -13.768], [-4.444, 2.758, -12.243], [-6.733, -0.003, -12.24], [-1.6, 2.882, -12.174], [-0.111, 5.454, -12.043], [-3.018, -0.071, -12.04], [-6.401, -0.014, -10.684], [-4.756, 2.747, -10.683], [-1.592, 2.886, -10.587], [-0.096, 5.486, -10.506], [-3.083, -0.035, -10.505], [-4.758, -0.915, -10.048], [-6.393, 1.844, -10.041], [-3.131, 1.848, -9.994], [-0.054, 1.847, -9.992], [-1.59, 4.597, -9.9], [-1.592, 4.597, -8.148], [-4.79, -0.924, -8.094], [-6.364, 1.837, -8.09], [-3.185, 1.848, -8.056], [0.001, 1.848, -8.055], [-3.16, -0.016, -7.492], [-0.024, 5.506, -7.49], [-1.592, 2.798, -7.462], [-4.783, 2.762, -7.452], [-6.371, -0.001, -7.451], [-6.373, 0.002, -5.497], [-3.186, -0.003, -5.514], [-4.784, 2.763, -5.497], [0.0, -0.003, -5.513], [-1.593, 2.764, -5.497], [-0.0, 1.837, -4.879], [-4.776, -0.917, -4.873], [-6.38, 1.844, -4.873], [-1.593, 4.604, -4.875], [-3.185, 1.837, -4.879], [0.0, 1.841, -2.917], [-4.783, -0.92, -2.917], [-6.377, 1.841, -2.917], [-1.594, 4.602, -2.917], [-3.188, 1.841, -2.917], [-6.377, 0.0, -2.277], [-3.188, 0.0, -2.277], [-4.783, 2.761, -2.277], [0.0, 0.0, -2.277], [-1.594, 2.761, -2.277], [-6.377, 0.0, -0.32], [-3.188, 0.0, -0.32], [-4.783, 2.761, -0.32], [0.0, 0.0, -0.32], [-1.594, 2.761, -0.32], [0.0, 1.841, 0.32], [-4.783, -0.92, 0.32], [-6.377, 1.841, 0.32], [-1.594, 4.602, 0.32], [-3.188, 1.841, 0.32], [0.0, 1.841, 2.277], [-4.783, -0.92, 2.277], [-6.377, 1.841, 2.277], [-1.594, 4.602, 2.277], [-3.188, 1.841, 2.277], [-6.377, 0.0, 2.917], [-3.188, 0.0, 2.917], [-4.783, 2.761, 2.917], [0.0, 0.0, 2.917], [-1.594, 2.761, 2.917], [-6.381, 0.003, 4.89], [-3.183, 0.001, 4.88], [-4.787, 2.755, 4.878], [0.001, -0.004, 4.88], [-1.599, 2.762, 4.884], [-0.008, 1.833, 5.495], [-4.776, -0.926, 5.479], [-6.379, 1.849, 5.511], [-1.59, 4.603, 5.505], [-3.193, 1.841, 5.501], [-4.772, -0.932, 7.435], [-0.014, 1.824, 7.466], [-4.771, 2.776, 8.098], [-3.198, 1.843, 7.475], [-1.59, 4.604, 7.478], [-0.019, 0.002, 8.132], [-6.38, 1.858, 7.503], [-6.376, -0.019, 8.009], [-3.19, 0.0, 8.076], [-1.599, 2.76, 8.081], [-6.313, 1.688, 10.553], [-6.266, -0.088, 9.948], [-3.314, -0.059, 10.029], [-1.595, 2.724, 10.028], [-4.788, -0.846, 10.276], [-0.022, -0.034, 10.141], [-4.768, 2.888, 10.14], [-3.107, 1.726, 10.769], [-1.814, 4.503, 10.792], [-7.906, -0.766, 10.728], [-4.897, 2.972, 11.813], [-7.881, 2.79, 11.821], [-1.097, 1.6, 13.095], [-6.411, -1.133, 13.006], [-3.729, -1.12, 13.13], [-3.716, 1.614, 13.232], [-1.115, 4.332, 13.243], [-6.383, 1.604, 13.117], [-7.712, -2.479, 14.496], [-5.076, 3.065, 14.5], [-7.728, 0.163, 14.553], [-2.377, 0.223, 14.621], [-5.064, 0.161, 14.552], [-2.466, 2.977, 14.621], [-1.074, 4.354, 16.076], [-3.744, -1.162, 16.114], [-6.397, -1.166, 16.073], [-1.08, 1.595, 16.076], [-3.753, 1.596, 16.085], [-6.396, 1.604, 16.006], [-7.708, 0.221, 17.534], [-2.414, 2.974, 17.541], [-5.082, 2.977, 17.554], [-7.712, -2.547, 17.536], [-2.411, 0.22, 17.541], [-5.09, 0.219, 17.545], [-1.082, 4.358, 18.982], [-3.739, -1.164, 19.03], [-6.399, -1.164, 19.026], [-1.081, 1.598, 18.995], [-3.74, 1.592, 19.007], [-6.398, 1.593, 18.998]]}, "structure_relaxed_in_r2scan": {"lattice_angstrom": [[0.0, 5.523, 0.0], [-7.971, -2.761, 0.0], [-3.456, 0.221, 35.736]], "species": ["Be", "Be", "Be", "Be", "Be", "Be", "Pd", "Pd", "Pd", "Pd", "Pd", "Pd", "Be", "Be", "Be", "Be", "Be", "N", "N", "N", "N", "N", "Ga", "Ga", "Ga", "Ga", "Be", "N", "N", "N", "N", "N", "Ga", "Ga", "Ga", "Ga", "Ga", "N", "N", "N", "N", "N", "Ga", "Ga", "Ga", "Ga", "Ga", "N", "N", "N", "N", "N", "Ga", "Ga", "Ga", "Ga", "Ga", "N", "N", "N", "N", "N", "Ga", "Ga", "Ga", "Ga", "Ga", "N", "N", "N", "N", "N", "Ga", "Ga", "Ga", "Ga", "Ga", "N", "N", "N", "N", "N", "Ga", "Ga", "Ga", "Ga", "Ga", "N", "N", "Ga", "N", "N", "Ga", "N", "Ga", "Ga", "Ga", "Ga", "N", "N", "N", "Be", "N", "N", "Ga", "Ga", "Ga", "Be", "Be", "Pd", "Pd", "Pd", "Pd", "Pd", "Pd", "Be", "Be", "Be", "Be", "Be", "Be", "Pd", "Pd", "Pd", "Pd", "Pd", "Pd", "Be", "Be", "Be", "Be", "Be", "Be", "Pd", "Pd", "Pd", "Pd", "Pd", "Pd"], "cartesian_positions_angstrom": [[-1.609, 2.736, -15.243], [-4.281, 2.739, -15.246], [-6.918, -0.014, -15.243], [-1.613, 0.015, -15.2], [-4.285, 0.026, -15.2], [-6.913, 2.781, -15.209], [-5.606, 1.394, -13.841], [-5.591, -1.37, -13.845], [-2.948, 4.117, -13.84], [-0.279, 4.118, -13.835], [-2.946, 1.398, -13.8], [-0.273, 1.395, -13.798], [-4.502, 2.745, -12.237], [-6.668, 0.003, -12.231], [-1.602, 2.896, -12.171], [-0.053, 5.452, -12.051], [-3.093, -0.064, -12.05], [-6.397, -0.016, -10.679], [-4.761, 2.745, -10.682], [-1.593, 2.881, -10.604], [-0.094, 5.486, -10.523], [-3.087, -0.037, -10.521], [-4.756, -0.917, -10.031], [-6.398, 1.843, -10.025], [-3.13, 1.847, -9.99], [-0.056, 1.846, -9.99], [-1.592, 4.599, -9.914], [-1.592, 4.597, -8.153], [-4.79, -0.924, -8.084], [-6.367, 1.837, -8.081], [-3.186, 1.847, -8.054], [-0.0, 1.847, -8.054], [-3.16, -0.017, -7.49], [-0.026, 5.506, -7.489], [-1.593, 2.798, -7.464], [-4.783, 2.761, -7.448], [-6.374, -0.002, -7.448], [-6.375, 0.001, -5.491], [-3.186, -0.002, -5.51], [-4.783, 2.762, -5.491], [-0.002, -0.002, -5.51], [-1.594, 2.765, -5.496], [-0.002, 1.837, -4.885], [-4.777, -0.917, -4.88], [-6.381, 1.844, -4.88], [-1.594, 4.604, -4.88], [-3.185, 1.837, -4.885], [0.0, 1.841, -2.917], [-4.783, -0.92, -2.917], [-6.377, 1.841, -2.917], [-1.594, 4.602, -2.917], [-3.188, 1.841, -2.917], [-6.377, 0.0, -2.277], [-3.188, 0.0, -2.277], [-4.783, 2.761, -2.277], [0.0, 0.0, -2.277], [-1.594, 2.761, -2.277], [-6.377, 0.0, -0.32], [-3.188, 0.0, -0.32], [-4.783, 2.761, -0.32], [0.0, 0.0, -0.32], [-1.594, 2.761, -0.32], [0.0, 1.841, 0.32], [-4.783, -0.92, 0.32], [-6.377, 1.841, 0.32], [-1.594, 4.602, 0.32], [-3.188, 1.841, 0.32], [0.0, 1.841, 2.277], [-4.783, -0.92, 2.277], [-6.377, 1.841, 2.277], [-1.594, 4.602, 2.277], [-3.188, 1.841, 2.277], [-6.377, 0.0, 2.917], [-3.188, 0.0, 2.917], [-4.783, 2.761, 2.917], [0.0, 0.0, 2.917], [-1.594, 2.761, 2.917], [-6.38, 0.003, 4.89], [-3.183, 0.0, 4.88], [-4.786, 2.754, 4.876], [0.001, -0.005, 4.879], [-1.598, 2.76, 4.884], [-0.008, 1.831, 5.501], [-4.777, -0.928, 5.486], [-6.379, 1.849, 5.516], [-1.59, 4.602, 5.51], [-3.194, 1.84, 5.507], [-4.771, -0.935, 7.433], [-0.014, 1.82, 7.462], [-4.771, 2.775, 8.119], [-3.201, 1.843, 7.472], [-1.587, 4.603, 7.474], [-0.018, -0.001, 8.151], [-6.379, 1.858, 7.499], [-6.376, -0.02, 8.02], [-3.188, -0.002, 8.088], [-1.599, 2.758, 8.093], [-6.305, 1.684, 10.584], [-6.265, -0.085, 9.944], [-3.314, -0.057, 10.024], [-1.591, 2.723, 10.029], [-4.788, -0.843, 10.281], [-0.022, -0.039, 10.143], [-4.764, 2.891, 10.136], [-3.096, 1.72, 10.798], [-1.83, 4.494, 10.821], [-7.9, -0.77, 10.745], [-4.892, 2.991, 11.816], [-7.891, 2.782, 11.83], [-1.091, 1.595, 13.115], [-6.418, -1.131, 13.018], [-3.729, -1.129, 13.138], [-3.72, 1.61, 13.235], [-1.124, 4.328, 13.253], [-6.385, 1.614, 13.136], [-7.711, -2.48, 14.495], [-5.075, 3.084, 14.492], [-7.719, 0.172, 14.546], [-2.376, 0.224, 14.611], [-5.065, 0.152, 14.536], [-2.479, 2.967, 14.608], [-1.076, 4.35, 16.07], [-3.739, -1.157, 16.113], [-6.398, -1.158, 16.072], [-1.082, 1.597, 16.061], [-3.759, 1.6, 16.085], [-6.396, 1.608, 16.015], [-7.708, 0.225, 17.526], [-2.416, 2.975, 17.53], [-5.081, 2.986, 17.534], [-7.717, -2.551, 17.516], [-2.411, 0.225, 17.525], [-5.085, 0.216, 17.536], [-1.084, 4.363, 18.952], [-3.742, -1.161, 19.005], [-6.4, -1.163, 18.999], [-1.079, 1.602, 18.954], [-3.741, 1.597, 18.98], [-6.396, 1.599, 18.967]]}}, {"contact_face": "(100)", "contact_strains_percent": [1.8, -6.3], "area_angstrom2": 52.8, "formula": "Be35Ga48N53Pd28", "electron_barrier_eV": 0.52, "hole_barrier_eV": 2.63, "interface_energy_J_per_m2": 0.5, "rough_electron_barrier_at_the_opposite_face_eV": 2.61, "k_mesh": [4, 4, 1], "largest_force_eV_per_angstrom": 0.039, "relaxation_settled": true, "thickest_mixed_layer_angstrom": 0.9, "contact_atoms": 63, "contact_atoms_over_3.6_angstrom_from_the_semiconductors": 34, "structure_from_the_learned_potential": {"lattice_angstrom": [[-6.377, 0.0, 0.0], [1.594, -8.284, 0.0], [-2.128, 0.496, 35.272]], "species": ["Be", "Be", "Be", "Be", "Be", "Be", "Be", "Pd", "Pd", "Pd", "Pd", "Pd", "Pd", "Pd", "Be", "Be", "Be", "Be", "Be", "Be", "N", "N", "N", "N", "N", "N", "Ga", "Ga", "Ga", "Ga", "Ga", "Be", "N", "N", "N", "N", "N", "N", "Ga", "Ga", "Ga", "Ga", "Ga", "Ga", "N", "N", "N", "N", "N", "N", "Ga", "Ga", "Ga", "Ga", "Ga", "Ga", "N", "N", "N", "N", "N", "N", "Ga", "Ga", "Ga", "Ga", "Ga", "Ga", "N", "N", "N", "N", "N", "N", "Ga", "Ga", "Ga", "Ga", "Ga", "Ga", "N", "N", "N", "N", "N", "N", "Ga", "Ga", "Ga", "Ga", "Ga", "Ga", "N", "N", "N", "N", "N", "N", "Ga", "Ga", "Ga", "Ga", "Ga", "Ga", "N", "N", "N", "N", "N", "Ga", "N", "Ga", "Ga", "Ga", "Ga", "Ga", "N", "N", "N", "N", "N", "Be", "Be", "Be", "Be", "Be", "Be", "Be", "Ga", "Pd", "Pd", "Pd", "Pd", "Pd", "Pd", "Pd", "Be", "Be", "Be", "Be", "Be", "Be", "Be", "Pd", "Pd", "Pd", "Pd", "Pd", "Pd", "Pd", "Be", "Be", "Be", "Be", "Be", "Be", "Be", "Pd", "Pd", "Pd", "Pd", "Pd", "Pd", "Pd"], "cartesian_positions_angstrom": [[0.149, -5.756, -15.26], [1.526, -8.124, -15.255], [-1.203, -3.396, -15.218], [-2.38, -6.945, -15.208], [-3.757, -4.56, -15.208], [-5.128, -2.226, -15.205], [-2.587, -1.051, -15.203], [-3.175, -2.812, -13.814], [-0.394, -7.527, -13.821], [-1.788, -5.164, -13.796], [-0.632, -1.612, -13.798], [-4.323, -6.346, -13.8], [0.667, -4.0, -13.767], [-4.537, -0.443, -13.776], [-1.447, -3.144, -12.248], [-4.791, -8.169, -12.264], [-4.923, -2.444, -12.232], [-0.104, -5.73, -12.173], [-1.604, -8.112, -12.051], [-3.086, -5.601, -12.048], [-1.584, -2.789, -10.698], [-4.789, -2.728, -10.67], [1.592, -8.277, -10.673], [-0.078, -5.593, -10.595], [-1.591, -8.166, -10.512], [-3.116, -5.579, -10.51], [-1.604, -0.916, -10.054], [-3.188, -3.699, -10.04], [0.005, -3.735, -10.032], [-4.797, -6.436, -10.003], [-4.77, -0.871, -9.998], [-1.585, -6.439, -9.899], [-1.586, -6.436, -8.152], [-1.586, -0.931, -8.098], [-3.19, -3.669, -8.09], [0.007, -3.682, -8.086], [-4.786, -0.918, -8.063], [-4.785, -6.448, -8.061], [-3.16, -5.536, -7.492], [-1.584, -8.249, -7.49], [-0.023, -5.538, -7.472], [-1.592, -2.761, -7.458], [-4.78, -2.761, -7.449], [-0.005, -0.001, -7.443], [-3.185, -5.523, -5.516], [-4.781, -2.762, -5.497], [-0.001, -5.521, -5.505], [-1.593, -2.761, -5.503], [-3.185, 0.002, -5.516], [-0.001, -0.001, -5.493], [-4.78, -6.437, -4.878], [0.001, -3.684, -4.872], [-1.594, -6.442, -4.876], [-3.186, -3.688, -4.874], [-4.776, -0.917, -4.874], [-1.598, -0.918, -4.872], [-4.783, -6.443, -2.917], [0.0, -3.682, -2.917], [-1.594, -6.443, -2.917], [-3.188, -3.682, -2.917], [-4.783, -0.92, -2.917], [-1.594, -0.92, -2.917], [-3.188, -5.522, -2.277], [-4.783, -2.761, -2.277], [0.0, -5.522, -2.277], [-1.594, -2.761, -2.277], [-3.188, 0.0, -2.277], [0.0, 0.0, -2.277], [-3.188, -5.522, -0.32], [-4.783, -2.761, -0.32], [0.0, -5.522, -0.32], [-1.594, -2.761, -0.32], [-3.188, 0.0, -0.32], [0.0, 0.0, -0.32], [-4.783, -6.443, 0.32], [0.0, -3.682, 0.32], [-1.594, -6.443, 0.32], [-3.188, -3.682, 0.32], [-4.783, -0.92, 0.32], [-1.594, -0.92, 0.32], [-4.783, -6.443, 2.277], [0.0, -3.682, 2.277], [-1.594, -6.443, 2.277], [-3.188, -3.682, 2.277], [-4.783, -0.92, 2.277], [-1.594, -0.92, 2.277], [-3.188, -5.522, 2.917], [-4.783, -2.761, 2.917], [0.0, -5.522, 2.917], [-1.594, -2.761, 2.917], [-3.188, 0.0, 2.917], [0.0, 0.0, 2.917], [-3.195, -5.528, 4.879], [-4.781, -2.747, 4.876], [0.006, -5.528, 4.88], [-1.588, -2.754, 4.886], [-3.19, -0.009, 4.896], [-0.012, -0.008, 4.882], [-4.783, -6.462, 5.502], [0.011, -3.681, 5.48], [-1.594, -6.445, 5.49], [-3.189, -3.678, 5.475], [-4.798, -0.908, 5.521], [-1.594, -0.918, 5.538], [-1.595, -6.434, 7.446], [-4.821, -0.893, 7.5], [-3.19, -3.678, 7.427], [-4.786, -6.481, 7.484], [0.029, -3.685, 7.437], [-0.021, 0.0, 8.254], [-1.6, -0.925, 7.547], [-4.768, -2.738, 8.061], [0.005, -5.53, 8.033], [-3.198, -5.518, 8.029], [-1.581, -2.801, 8.054], [-1.62, -8.263, 8.123], [-4.679, -2.787, 10.049], [-1.525, -3.227, 9.997], [-3.194, -5.409, 10.034], [0.002, -5.481, 10.043], [-1.779, -8.118, 10.063], [0.274, -3.727, 10.296], [-3.301, -3.689, 10.303], [-1.558, -4.898, 10.407], [-4.319, -1.171, 10.569], [-2.935, -7.023, 10.481], [-0.445, -7.206, 10.591], [-4.82, -5.857, 10.621], [-1.141, -1.692, 11.079], [1.593, -7.973, 11.597], [-5.335, -2.229, 12.606], [-0.024, -5.943, 12.726], [-2.792, -1.089, 12.802], [-3.956, -4.675, 12.766], [-1.431, -3.56, 12.828], [-2.53, -7.018, 12.825], [-4.534, -6.589, 13.976], [-0.781, -1.631, 14.004], [-4.878, -0.499, 14.039], [-0.55, -7.623, 14.144], [-3.387, -2.888, 14.104], [0.539, -4.076, 14.072], [-1.995, -5.294, 14.192], [-1.412, -3.478, 15.651], [-5.289, -2.296, 15.569], [-2.772, -1.117, 15.633], [-0.047, -5.855, 15.635], [-3.932, -4.688, 15.636], [1.311, -8.224, 15.615], [-2.577, -7.065, 15.665], [-3.374, -2.905, 17.052], [-0.845, -1.708, 17.084], [-4.723, -0.556, 17.084], [-1.99, -5.268, 17.065], [0.525, -4.064, 17.064], [-0.624, -7.628, 17.088], [-4.492, -6.456, 17.099], [-1.415, -3.49, 18.533], [-5.294, -2.311, 18.525], [-2.791, -1.135, 18.528], [-0.047, -5.85, 18.534], [-3.919, -4.671, 18.548], [1.31, -8.232, 18.561], [-2.558, -7.049, 18.545]]}, "structure_relaxed_in_r2scan": {"lattice_angstrom": [[-6.377, 0.0, 0.0], [1.594, -8.284, 0.0], [-2.13, 0.485, 35.292]], "species": ["Be", "Be", "Be", "Be", "Be", "Be", "Be", "Pd", "Pd", "Pd", "Pd", "Pd", "Pd", "Pd", "Be", "Be", "Be", "Be", "Be", "Be", "N", "N", "N", "N", "N", "N", "Ga", "Ga", "Ga", "Ga", "Ga", "Be", "N", "N", "N", "N", "N", "N", "Ga", "Ga", "Ga", "Ga", "Ga", "Ga", "N", "N", "N", "N", "N", "N", "Ga", "Ga", "Ga", "Ga", "Ga", "Ga", "N", "N", "N", "N", "N", "N", "Ga", "Ga", "Ga", "Ga", "Ga", "Ga", "N", "N", "N", "N", "N", "N", "Ga", "Ga", "Ga", "Ga", "Ga", "Ga", "N", "N", "N", "N", "N", "N", "Ga", "Ga", "Ga", "Ga", "Ga", "Ga", "N", "N", "N", "N", "N", "N", "Ga", "Ga", "Ga", "Ga", "Ga", "Ga", "N", "N", "N", "N", "N", "Ga", "N", "Ga", "Ga", "Ga", "Ga", "Ga", "N", "N", "N", "N", "N", "Be", "Be", "Be", "Be", "Be", "Be", "Be", "Ga", "Pd", "Pd", "Pd", "Pd", "Pd", "Pd", "Pd", "Be", "Be", "Be", "Be", "Be", "Be", "Be", "Pd", "Pd", "Pd", "Pd", "Pd", "Pd", "Pd", "Be", "Be", "Be", "Be", "Be", "Be", "Be", "Pd", "Pd", "Pd", "Pd", "Pd", "Pd", "Pd"], "cartesian_positions_angstrom": [[0.151, -5.764, -15.235], [1.519, -8.136, -15.237], [-1.221, -3.409, -15.213], [-2.37, -6.954, -15.199], [-3.756, -4.566, -15.194], [-5.115, -2.239, -15.205], [-2.568, -1.048, -15.193], [-3.17, -2.813, -13.837], [-0.399, -7.537, -13.839], [-1.791, -5.174, -13.822], [-0.628, -1.629, -13.839], [-4.316, -6.359, -13.821], [0.674, -4.004, -13.802], [-4.533, -0.457, -13.816], [-1.48, -3.065, -12.232], [-4.803, -8.19, -12.267], [-4.888, -2.483, -12.224], [-0.065, -5.704, -12.178], [-1.616, -8.14, -12.062], [-3.13, -5.546, -12.06], [-1.588, -2.78, -10.684], [-4.788, -2.733, -10.668], [1.588, -8.279, -10.686], [-0.078, -5.589, -10.611], [-1.598, -8.17, -10.529], [-3.116, -5.573, -10.528], [-1.609, -0.906, -10.041], [-3.187, -3.7, -10.022], [-0.0, -3.735, -10.024], [-4.797, -6.437, -10.003], [-4.776, -0.87, -9.992], [-1.59, -6.44, -9.917], [-1.589, -6.437, -8.158], [-1.589, -0.929, -8.089], [-3.192, -3.672, -8.079], [0.005, -3.684, -8.081], [-4.789, -0.919, -8.06], [-4.786, -6.449, -8.062], [-3.161, -5.539, -7.49], [-1.588, -8.248, -7.489], [-0.026, -5.54, -7.475], [-1.593, -2.761, -7.455], [-4.783, -2.762, -7.447], [-0.007, -0.001, -7.441], [-3.185, -5.522, -5.512], [-4.783, -2.76, -5.494], [-0.003, -5.521, -5.504], [-1.594, -2.76, -5.498], [-3.187, 0.004, -5.513], [-0.002, 0.0, -5.49], [-4.782, -6.436, -4.883], [-0.001, -3.684, -4.876], [-1.595, -6.442, -4.88], [-3.187, -3.686, -4.879], [-4.778, -0.916, -4.879], [-1.599, -0.918, -4.876], [-4.783, -6.443, -2.917], [0.0, -3.682, -2.917], [-1.594, -6.443, -2.917], [-3.188, -3.682, -2.917], [-4.783, -0.92, -2.917], [-1.594, -0.92, -2.917], [-3.188, -5.522, -2.277], [-4.783, -2.761, -2.277], [0.0, -5.522, -2.277], [-1.594, -2.761, -2.277], [-3.188, 0.0, -2.277], [0.0, 0.0, -2.277], [-3.188, -5.522, -0.32], [-4.783, -2.761, -0.32], [0.0, -5.522, -0.32], [-1.594, -2.761, -0.32], [-3.188, 0.0, -0.32], [0.0, 0.0, -0.32], [-4.783, -6.443, 0.32], [0.0, -3.682, 0.32], [-1.594, -6.443, 0.32], [-3.188, -3.682, 0.32], [-4.783, -0.92, 0.32], [-1.594, -0.92, 0.32], [-4.783, -6.443, 2.277], [0.0, -3.682, 2.277], [-1.594, -6.443, 2.277], [-3.188, -3.682, 2.277], [-4.783, -0.92, 2.277], [-1.594, -0.92, 2.277], [-3.188, -5.522, 2.917], [-4.783, -2.761, 2.917], [0.0, -5.522, 2.917], [-1.594, -2.761, 2.917], [-3.188, 0.0, 2.917], [0.0, 0.0, 2.917], [-3.195, -5.521, 4.877], [-4.778, -2.738, 4.874], [0.008, -5.518, 4.878], [-1.589, -2.746, 4.882], [-3.189, 0.001, 4.892], [-0.012, 0.001, 4.882], [-4.783, -6.455, 5.505], [0.012, -3.67, 5.478], [-1.593, -6.435, 5.488], [-3.188, -3.671, 5.473], [-4.797, -0.899, 5.52], [-1.595, -0.911, 5.539], [-1.591, -6.417, 7.436], [-4.815, -0.879, 7.49], [-3.188, -3.669, 7.42], [-4.782, -6.467, 7.484], [0.031, -3.666, 7.431], [-0.026, 0.004, 8.25], [-1.608, -0.919, 7.541], [-4.761, -2.719, 8.06], [0.01, -5.514, 8.036], [-3.195, -5.51, 8.04], [-1.583, -2.79, 8.056], [-1.621, -8.244, 8.13], [-4.675, -2.773, 10.027], [-1.535, -3.208, 10.0], [-3.194, -5.396, 10.028], [0.012, -5.429, 10.013], [-1.785, -8.096, 10.041], [0.268, -3.704, 10.234], [-3.306, -3.685, 10.253], [-1.551, -4.892, 10.39], [-4.301, -1.149, 10.596], [-2.912, -6.992, 10.557], [-0.479, -7.199, 10.66], [-4.839, -5.842, 10.643], [-1.164, -1.69, 11.133], [1.587, -7.958, 11.621], [-5.346, -2.262, 12.6], [-0.03, -5.934, 12.741], [-2.805, -1.106, 12.87], [-3.949, -4.731, 12.84], [-1.457, -3.544, 12.9], [-2.509, -7.053, 12.87], [-4.554, -6.679, 13.968], [-0.761, -1.611, 14.01], [-4.88, -0.556, 14.074], [-0.523, -7.609, 14.176], [-3.444, -2.896, 14.136], [0.535, -4.081, 14.11], [-1.938, -5.333, 14.217], [-1.412, -3.494, 15.685], [-5.298, -2.311, 15.627], [-2.778, -1.137, 15.673], [-0.037, -5.873, 15.694], [-3.927, -4.704, 15.667], [1.304, -8.247, 15.66], [-2.577, -7.083, 15.7], [-3.391, -2.926, 17.08], [-0.855, -1.728, 17.11], [-4.709, -0.571, 17.126], [-1.978, -5.285, 17.089], [0.524, -4.084, 17.11], [-0.633, -7.643, 17.127], [-4.483, -6.478, 17.116], [-1.42, -3.509, 18.554], [-5.298, -2.327, 18.565], [-2.79, -1.153, 18.552], [-0.046, -5.869, 18.579], [-3.922, -4.691, 18.568], [1.311, -8.248, 18.576], [-2.557, -7.06, 18.574]]}}, {"contact_face": "(100)", "contact_strains_percent": [-0.8, -1.8], "area_angstrom2": 61.6, "formula": "Be38Ga61N63Pd32", "electron_barrier_eV": -0.25, "hole_barrier_eV": 3.4, "interface_energy_J_per_m2": 1.02, "rough_electron_barrier_at_the_opposite_face_eV": 2.36, "k_mesh": [6, 2, 1], "largest_force_eV_per_angstrom": 0.065, "relaxation_settled": true, "thickest_mixed_layer_angstrom": 1.9, "contact_atoms": 70, "contact_atoms_over_3.6_angstrom_from_the_semiconductors": 39, "structure_from_the_learned_potential": {"lattice_angstrom": [[0.0, 5.523, 0.0], [-11.159, -2.761, 0.0], [-4.678, -2.623, 35.727]], "species": ["Be", "Be", "Be", "Be", "Be", "Be", "Be", "Be", "Pd", "Pd", "Pd", "Pd", "Pd", "Pd", "Pd", "Pd", "Be", "Be", "Be", "Be", "Be", "Be", "Be", "N", "N", "N", "N", "N", "N", "N", "Ga", "Ga", "Ga", "Ga", "Ga", "Ga", "Be", "N", "N", "N", "N", "N", "N", "N", "Ga", "Ga", "Ga", "Ga", "Ga", "Ga", "Ga", "N", "N", "N", "N", "N", "N", "N", "Ga", "Ga", "Ga", "Ga", "Ga", "Ga", "Ga", "N", "N", "N", "N", "N", "N", "N", "Ga", "Ga", "Ga", "Ga", "Ga", "Ga", "Ga", "N", "N", "N", "N", "N", "N", "N", "Ga", "Ga", "Ga", "Ga", "Ga", "Ga", "Ga", "N", "N", "N", "N", "N", "N", "N", "Ga", "Ga", "Ga", "Ga", "Ga", "Ga", "Ga", "N", "N", "N", "N", "N", "N", "N", "Ga", "Ga", "Ga", "Ga", "Ga", "Ga", "Ga", "Ga", "Ga", "Ga", "N", "Ga", "N", "N", "N", "N", "N", "N", "Ga", "Ga", "Ga", "Be", "Ga", "Be", "Ga", "Ga", "N", "N", "N", "N", "N", "N", "N", "Ga", "Ga", "Be", "Be", "Be", "Ga", "Be", "Pd", "Pd", "Pd", "Pd", "Pd", "Pd", "Pd", "Pd", "Be", "Be", "Be", "Be", "Be", "Be", "Be", "Be", "Pd", "Pd", "Pd", "Pd", "Pd", "Pd", "Pd", "Pd", "Be", "Be", "Be", "Be", "Be", "Be", "Be", "Be", "Pd", "Pd", "Pd", "Pd", "Pd", "Pd", "Pd", "Pd"], "cartesian_positions_angstrom": [[-6.709, -0.005, -15.219], [-1.109, 2.754, -15.21], [-9.487, -0.016, -15.211], [-3.914, 0.01, -15.183], [-3.88, 2.773, -15.173], [-9.495, 2.775, -15.173], [-1.131, 0.022, -15.165], [-6.693, 2.778, -15.161], [-8.095, 1.355, -13.807], [-10.892, 1.36, -13.807], [-5.298, 1.371, -13.788], [-5.278, 4.176, -13.794], [-2.513, 4.142, -13.784], [-2.531, 1.407, -13.783], [-8.09, -1.362, -13.777], [-10.892, -1.359, -13.769], [-6.595, -0.002, -12.271], [-1.268, 2.765, -12.264], [-3.574, 0.009, -12.25], [-4.432, 2.769, -12.213], [-9.529, 0.132, -12.195], [-11.049, 2.696, -12.043], [-8.182, 2.687, -12.036], [-3.213, -0.01, -10.689], [-6.412, -0.01, -10.682], [-1.541, 2.752, -10.686], [-4.753, 2.752, -10.659], [-9.557, 0.134, -10.602], [-11.058, 2.73, -10.506], [-8.08, 2.73, -10.502], [-6.414, 1.845, -10.048], [-1.562, 4.606, -10.048], [-3.14, 1.831, -10.035], [-4.816, -0.924, -10.027], [-8.033, -0.908, -10.007], [-11.081, -0.908, -10.004], [-9.564, 1.838, -9.902], [-9.566, 1.835, -8.148], [-6.364, 1.839, -8.095], [-1.605, 4.599, -8.096], [-3.175, 1.838, -8.093], [-4.787, -0.921, -8.087], [-7.969, -0.912, -8.062], [-11.154, -0.912, -8.062], [-7.998, 2.748, -7.492], [-11.13, 2.748, -7.492], [-9.562, 0.038, -7.461], [-4.781, 2.756, -7.458], [-3.184, -0.004, -7.453], [-6.382, 0.004, -7.446], [-1.584, 2.764, -7.447], [-9.564, 0.002, -5.498], [-6.374, 0.001, -5.496], [-7.97, 2.759, -5.516], [-3.188, 0.001, -5.502], [-4.781, 2.762, -5.504], [0.002, -0.002, -5.516], [-1.594, 2.762, -5.497], [0.006, 1.837, -4.877], [-7.973, -0.925, -4.877], [-9.564, 1.843, -4.874], [-4.781, -0.919, -4.869], [-6.382, 1.845, -4.873], [-1.586, 4.606, -4.873], [-3.187, 1.843, -4.868], [0.0, 1.841, -2.917], [-7.971, -0.92, -2.917], [-9.565, 1.841, -2.917], [-4.783, -0.92, -2.917], [-6.377, 1.841, -2.917], [-1.594, 4.602, -2.917], [-3.188, 1.841, -2.917], [-9.565, 0.0, -2.277], [-6.377, 0.0, -2.277], [-7.971, 2.761, -2.277], [-3.188, 0.0, -2.277], [-4.783, 2.761, -2.277], [0.0, 0.0, -2.277], [-1.594, 2.761, -2.277], [-9.565, 0.0, -0.32], [-6.377, 0.0, -0.32], [-7.971, 2.761, -0.32], [-3.188, 0.0, -0.32], [-4.783, 2.761, -0.32], [0.0, 0.0, -0.32], [-1.594, 2.761, -0.32], [0.0, 1.841, 0.32], [-7.971, -0.92, 0.32], [-9.565, 1.841, 0.32], [-4.783, -0.92, 0.32], [-6.377, 1.841, 0.32], [-1.594, 4.602, 0.32], [-3.188, 1.841, 0.32], [0.0, 1.841, 2.277], [-7.971, -0.92, 2.277], [-9.565, 1.841, 2.277], [-4.783, -0.92, 2.277], [-6.377, 1.841, 2.277], [-1.594, 4.602, 2.277], [-3.188, 1.841, 2.277], [-9.565, 0.0, 2.917], [-6.377, 0.0, 2.917], [-7.971, 2.761, 2.917], [-3.188, 0.0, 2.917], [-4.783, 2.761, 2.917], [0.0, 0.0, 2.917], [-1.594, 2.761, 2.917], [-9.566, -0.004, 4.879], [-6.363, 0.006, 4.894], [-7.97, 2.76, 4.89], [-3.195, 0.002, 4.91], [-4.785, 2.76, 4.904], [-0.0, 0.002, 4.88], [-1.597, 2.764, 4.888], [0.002, 1.843, 5.483], [-7.966, -0.918, 5.48], [-9.566, 1.836, 5.476], [-4.79, -0.924, 5.517], [-6.385, 1.84, 5.514], [-1.588, 4.604, 5.483], [-3.188, 1.853, 5.502], [-6.407, -0.016, 8.115], [-4.806, 2.74, 8.113], [-1.564, 2.77, 8.067], [-7.962, -0.922, 7.445], [-3.172, 0.026, 8.015], [-9.583, 1.83, 7.44], [-3.181, 1.874, 7.509], [-4.781, -0.922, 7.528], [-1.578, 4.608, 7.481], [-6.391, 1.829, 7.515], [-11.16, -0.922, 7.461], [-8.015, 2.774, 8.049], [-11.133, 2.769, 8.055], [-9.54, -0.004, 8.055], [-1.518, 4.653, 10.086], [-4.674, -0.902, 10.502], [0.062, 1.82, 10.151], [-3.03, 1.973, 10.801], [-6.715, 1.797, 10.65], [-8.165, 2.741, 9.967], [-9.678, -0.093, 9.98], [-3.017, -0.015, 10.007], [-0.131, 0.1, 10.107], [-1.391, 2.901, 10.14], [-4.789, 2.724, 10.136], [-6.404, -0.064, 10.14], [-9.664, 1.711, 10.711], [-8.277, -1.076, 10.948], [-0.834, 3.055, 11.786], [-0.234, 0.13, 11.863], [-5.199, 2.764, 11.876], [-2.837, -0.105, 12.082], [-6.173, -0.038, 11.936], [-10.023, -1.173, 13.088], [-9.92, 1.565, 13.204], [-7.114, 1.586, 13.183], [-7.344, -1.236, 13.342], [-1.566, 1.562, 13.342], [-1.464, 4.266, 13.579], [-4.318, 1.514, 13.408], [-4.55, 4.294, 13.303], [-8.594, 0.182, 14.68], [-0.068, 0.261, 14.674], [-8.68, 2.894, 14.692], [-5.876, 0.178, 14.69], [-0.058, 2.818, 14.729], [-5.841, 2.882, 14.736], [-3.025, 2.923, 14.799], [-2.985, 0.103, 14.857], [-4.43, 4.285, 16.169], [-7.207, -1.237, 16.165], [-9.954, -1.233, 16.21], [-1.588, 1.52, 16.194], [-4.409, 1.516, 16.21], [-7.207, 1.531, 16.136], [-9.985, 1.528, 16.143], [-1.597, 4.278, 16.271], [-3.011, 2.903, 17.613], [-5.814, 2.901, 17.618], [-8.581, 2.896, 17.631], [-0.196, 0.153, 17.645], [-3.004, 0.14, 17.624], [-5.824, 0.147, 17.618], [-8.576, 0.159, 17.626], [-0.196, 2.893, 17.646], [-4.404, 4.28, 19.036], [-7.19, -1.238, 19.034], [-9.973, -1.234, 19.065], [-1.611, 1.522, 19.046], [-4.404, 1.521, 19.045], [-7.191, 1.527, 19.034], [-9.977, 1.522, 19.034], [-1.611, 4.278, 19.063]]}, "structure_relaxed_in_r2scan": {"lattice_angstrom": [[0.0, 5.523, 0.0], [-11.159, -2.761, 0.0], [-4.691, -2.59, 35.728]], "species": ["Be", "Be", "Be", "Be", "Be", "Be", "Be", "Be", "Pd", "Pd", "Pd", "Pd", "Pd", "Pd", "Pd", "Pd", "Be", "Be", "Be", "Be", "Be", "Be", "Be", "N", "N", "N", "N", "N", "N", "N", "Ga", "Ga", "Ga", "Ga", "Ga", "Ga", "Be", "N", "N", "N", "N", "N", "N", "N", "Ga", "Ga", "Ga", "Ga", "Ga", "Ga", "Ga", "N", "N", "N", "N", "N", "N", "N", "Ga", "Ga", "Ga", "Ga", "Ga", "Ga", "Ga", "N", "N", "N", "N", "N", "N", "N", "Ga", "Ga", "Ga", "Ga", "Ga", "Ga", "Ga", "N", "N", "N", "N", "N", "N", "N", "Ga", "Ga", "Ga", "Ga", "Ga", "Ga", "Ga", "N", "N", "N", "N", "N", "N", "N", "Ga", "Ga", "Ga", "Ga", "Ga", "Ga", "Ga", "N", "N", "N", "N", "N", "N", "N", "Ga", "Ga", "Ga", "Ga", "Ga", "Ga", "Ga", "Ga", "Ga", "Ga", "N", "Ga", "N", "N", "N", "N", "N", "N", "Ga", "Ga", "Ga", "Be", "Ga", "Be", "Ga", "Ga", "N", "N", "N", "N", "N", "N", "N", "Ga", "Ga", "Be", "Be", "Be", "Ga", "Be", "Pd", "Pd", "Pd", "Pd", "Pd", "Pd", "Pd", "Pd", "Be", "Be", "Be", "Be", "Be", "Be", "Be", "Be", "Pd", "Pd", "Pd", "Pd", "Pd", "Pd", "Pd", "Pd", "Be", "Be", "Be", "Be", "Be", "Be", "Be", "Be", "Pd", "Pd", "Pd", "Pd", "Pd", "Pd", "Pd", "Pd"], "cartesian_positions_angstrom": [[-6.746, 0.005, -15.179], [-1.152, 2.755, -15.188], [-9.526, -0.011, -15.177], [-3.953, 0.006, -15.162], [-3.934, 2.774, -15.161], [-9.531, 2.785, -15.147], [-1.166, 0.026, -15.152], [-6.725, 2.78, -15.134], [-8.128, 1.374, -13.818], [-10.932, 1.368, -13.83], [-5.33, 1.374, -13.812], [-5.318, 4.172, -13.812], [-2.557, 4.136, -13.817], [-2.572, 1.405, -13.82], [-8.122, -1.35, -13.796], [-10.938, -1.356, -13.8], [-6.604, -0.006, -12.265], [-1.326, 2.738, -12.266], [-3.514, 0.02, -12.234], [-4.477, 2.765, -12.212], [-9.536, 0.114, -12.196], [-11.066, 2.721, -12.056], [-8.075, 2.733, -12.046], [-3.209, -0.011, -10.676], [-6.411, -0.01, -10.684], [-1.548, 2.749, -10.689], [-4.755, 2.752, -10.657], [-9.558, 0.13, -10.615], [-11.056, 2.729, -10.522], [-8.07, 2.73, -10.513], [-6.412, 1.841, -10.034], [-1.554, 4.602, -10.042], [-3.143, 1.833, -10.025], [-4.816, -0.924, -10.022], [-8.035, -0.905, -10.0], [-11.082, -0.907, -10.004], [-9.562, 1.835, -9.923], [-9.563, 1.834, -8.152], [-6.364, 1.837, -8.083], [-1.602, 4.598, -8.089], [-3.176, 1.839, -8.083], [-4.788, -0.92, -8.08], [-7.97, -0.913, -8.056], [-11.153, -0.914, -8.06], [-7.998, 2.747, -7.495], [-11.128, 2.747, -7.497], [-9.562, 0.037, -7.466], [-4.781, 2.756, -7.458], [-3.183, -0.005, -7.457], [-6.383, 0.002, -7.446], [-1.582, 2.763, -7.45], [-9.564, 0.004, -5.495], [-6.373, 0.0, -5.491], [-7.971, 2.759, -5.512], [-3.187, -0.0, -5.499], [-4.78, 2.761, -5.5], [0.003, -0.002, -5.513], [-1.594, 2.762, -5.493], [0.006, 1.836, -4.885], [-7.974, -0.925, -4.885], [-9.564, 1.843, -4.882], [-4.781, -0.92, -4.876], [-6.382, 1.844, -4.881], [-1.586, 4.605, -4.881], [-3.186, 1.841, -4.876], [0.0, 1.841, -2.917], [-7.971, -0.92, -2.917], [-9.565, 1.841, -2.917], [-4.783, -0.92, -2.917], [-6.377, 1.841, -2.917], [-1.594, 4.602, -2.917], [-3.188, 1.841, -2.917], [-9.565, 0.0, -2.277], [-6.377, 0.0, -2.277], [-7.971, 2.761, -2.277], [-3.188, 0.0, -2.277], [-4.783, 2.761, -2.277], [0.0, 0.0, -2.277], [-1.594, 2.761, -2.277], [-9.565, 0.0, -0.32], [-6.377, 0.0, -0.32], [-7.971, 2.761, -0.32], [-3.188, 0.0, -0.32], [-4.783, 2.761, -0.32], [0.0, 0.0, -0.32], [-1.594, 2.761, -0.32], [0.0, 1.841, 0.32], [-7.971, -0.92, 0.32], [-9.565, 1.841, 0.32], [-4.783, -0.92, 0.32], [-6.377, 1.841, 0.32], [-1.594, 4.602, 0.32], [-3.188, 1.841, 0.32], [0.0, 1.841, 2.277], [-7.971, -0.92, 2.277], [-9.565, 1.841, 2.277], [-4.783, -0.92, 2.277], [-6.377, 1.841, 2.277], [-1.594, 4.602, 2.277], [-3.188, 1.841, 2.277], [-9.565, 0.0, 2.917], [-6.377, 0.0, 2.917], [-7.971, 2.761, 2.917], [-3.188, 0.0, 2.917], [-4.783, 2.761, 2.917], [0.0, 0.0, 2.917], [-1.594, 2.761, 2.917], [-9.546, -0.011, 4.884], [-6.362, -0.008, 4.876], [-7.958, 2.752, 4.886], [-3.17, -0.007, 4.89], [-4.768, 2.753, 4.896], [0.017, -0.006, 4.879], [-1.569, 2.756, 4.879], [0.023, 1.83, 5.5], [-7.949, -0.93, 5.506], [-9.552, 1.829, 5.503], [-4.774, -0.92, 5.5], [-6.37, 1.823, 5.509], [-1.566, 4.594, 5.495], [-3.158, 1.84, 5.49], [-6.362, -0.029, 8.15], [-4.753, 2.733, 8.021], [-1.524, 2.755, 8.095], [-7.926, -0.938, 7.467], [-3.148, -0.003, 8.037], [-9.554, 1.818, 7.464], [-3.122, 1.843, 7.466], [-4.76, -0.92, 7.473], [-1.547, 4.586, 7.468], [-6.365, 1.807, 7.48], [-11.121, -0.942, 7.468], [-7.971, 2.748, 8.097], [-11.114, 2.752, 8.108], [-9.509, -0.021, 8.102], [-1.489, 4.628, 10.156], [-4.652, -1.037, 10.578], [0.091, 1.788, 10.249], [-3.082, 1.984, 10.73], [-6.416, 1.855, 10.645], [-8.043, 2.682, 10.017], [-9.634, -0.123, 10.022], [-2.999, -0.089, 9.984], [-0.091, 0.074, 10.106], [-1.376, 2.878, 10.138], [-4.72, 2.687, 9.95], [-6.315, -0.055, 10.153], [-9.562, 1.677, 10.802], [-8.245, -1.122, 10.97], [-0.879, 3.046, 11.791], [-0.245, 0.105, 11.845], [-5.898, 3.037, 12.517], [-2.86, -0.02, 12.038], [-6.239, -0.088, 11.915], [-10.101, -1.166, 13.126], [-10.004, 1.578, 13.265], [-7.253, 1.51, 13.249], [-7.44, -1.21, 13.425], [-1.632, 1.602, 13.381], [-1.561, 4.306, 13.572], [-4.398, 1.604, 13.369], [-4.526, 4.395, 13.366], [-8.717, 0.224, 14.775], [-0.149, 0.278, 14.702], [-8.754, 2.9, 14.726], [-5.906, 0.223, 14.725], [-0.142, 2.871, 14.742], [-5.885, 2.929, 14.776], [-3.078, 2.944, 14.807], [-3.034, 0.186, 14.874], [-4.469, 4.333, 16.198], [-7.261, -1.194, 16.196], [-10.019, -1.202, 16.22], [-1.65, 1.561, 16.21], [-4.47, 1.563, 16.209], [-7.261, 1.572, 16.174], [-10.054, 1.565, 16.186], [-1.651, 4.319, 16.273], [-3.055, 2.94, 17.632], [-5.862, 2.946, 17.634], [-8.642, 2.933, 17.651], [-0.27, 0.194, 17.673], [-3.048, 0.182, 17.643], [-5.867, 0.185, 17.64], [-8.636, 0.197, 17.643], [-0.257, 2.921, 17.667], [-4.454, 4.321, 19.042], [-7.246, -1.196, 19.035], [-10.029, -1.202, 19.065], [-1.668, 1.56, 19.066], [-4.454, 1.563, 19.049], [-7.239, 1.567, 19.04], [-10.03, 1.558, 19.045], [-1.661, 4.315, 19.068]]}}], "notes_on_the_results": {"notes": ["in cell 3 the two interfaces together hold much more N than the semiconductor's formula gives, as the search could add and remove atoms; a real contact with less N to draw on could have another barrier", "at electron barriers under 0.29 eV the Fermi level is inside r²SCAN's own conduction band, whose electrons may hold the barrier up", "in 2 of its 4 cells the two crystals have mixed, so the interface isn't abrupt: the barrier there is that of the mixed layer found, and not of the contact's own crystal and face, and the interface energy includes the heat of that reaction, as far as this thin cell and short search let it go", "the search could add or remove atoms at the chemical potentials given, as if from a reservoir, and the interface energy includes what that gained; had the two crystals been their only source, with pure elements left over, the same cells would give 1.48 J/m², or less if those elements reacted in turn"]}, "run_times": ["structure search with the learned potential PET-MAD, 5 runs (110 to 194 atoms): 434 to 888 s each on 16 vCPUs (AMD EPYC, Intel Xeon).", "r²SCAN relaxation in our DFT code, 4 runs (139 to 194 atoms): 171 to 1,064 s each on 16 vCPUs (Intel Xeon).", "r²SCAN single point in our DFT code (145 atoms): 1,220 s on 16 vCPUs (Intel Xeon).", "r²SCAN single point in our DFT code, 3 runs (139 to 194 atoms): 223 to 408 s each on 16 vCPUs (Intel Xeon)."]}